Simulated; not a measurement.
{"formula": "TaRu3", "space_group": "I4/mmm", "property": "electron–phonon coupling and superconductivity", "method": {"name": "Harmonic phonons and their coupling to the electrons by linear response in r²SCAN, without spin–orbit coupling, and then the isotropic Eliashberg equations, with an assumed μ* of 0.13, the conventional value (arXiv:cond-mat/9604124), which we take at the phonons' root mean square energy", "program": "dft", "known_error": "In our tests on 39 superconductors it gave 0.3 to 5.5 times the measured transition temperature, and typically 1.3 times, on 20 its λ was typically 1.5 times the value inferred from experiment, and a few metals that hardly superconduct, or don't, got transitions of up to 12 K."}, "notes": ["The mesh of phonons stands for a supercell 11 Å wide. The electrons' smearing of 0.4 eV, with which the phonons were calculated, can hide a weak charge-density wave. For the sums over the Fermi surface, the phonons and their coupling were interpolated onto a much denser mesh.", "Spin–orbit coupling is left out, which may matter with Ta.", "Our own script gets the gap at 0 K, which is Δ and not 2Δ, from the isotropic transition by Mitrović's fit, the coherence length from that gap, and the penetration depth from λ and the plasma energy, as means over directions for a crystal without defects."], "caution": "The crystal's structure or ground state is in some doubt; see the notes after the results.", "structure": {"cell": {"a": 3.856, "c": 15.658}, "sites": [["Ta", "4e", 0, 0, 0.1196], ["Ru", "4c", 0, 0.5, 0], ["Ru", "4d", 0, 0.5, 0.25], ["Ru", "4e", 0, 0, 0.3716]], "relaxed_in": "r²SCAN", "starting_structure": "a calculated one from the Alexandria database"}, "values": {"electron_phonon_coupling_lambda": 0.74, "lambda_by_the_element_that_moves": {"Ta": 0.22, "Ru": 0.52}, "three_lowest_branches_share_of_lambda_percent": 17, "most_strongly_coupled_share_of_the_zone_that_gives_half_of_lambda_percent": 47, "superconducting_temperature_K": 5.7, "superconducting_temperature_at_other_mu_star_K": {"0.10": 7.5, "0.16": 4.1}, "superconducting_temperature_anisotropic_K": 6.2, "superconducting_temperature_by_mcmillans_formula_K": 6.0, "superconducting_temperature_by_allen_and_dynes_formula_K": 6.2, "superconducting_gap_meV": 0.89, "gap_spread_percent": 58, "london_penetration_depth_nm": 43, "coherence_length_nm": 63, "sommerfeld_coefficient_with_phonon_enhancement_mJ_per_K2_per_mol_of_formula_units": 16, "states_of_both_spins_at_fermi_level_per_eV_per_atom": 0.96, "plasma_energy_eV": 6.1, "root_mean_square_fermi_speed_1e6_m_per_s": 0.46, "coupling_weighted_logarithmic_mean_phonon_energy_meV": 17, "coupling_weighted_root_mean_square_phonon_energy_meV": 18, "lambda_times_mean_square_phonon_energy_meV2": 240, "phonon_energy_below_which_half_of_lambda_lies_meV": 17, "highest_phonon_energy_meV": 29}, "ground_state": {"method": "r²SCAN", "program": "dft", "energy_above_hull_meV_per_atom": 83, "magnetic_order": "none"}, "notes_on_the_results": {"notes": ["The anisotropic transition temperature is from equations that let the gap vary over the Fermi surface, and follow the density of states away from the Fermi level. At a quarter of that temperature, the middle 90% of the states at the Fermi level have gaps of 0.63 to 1.17 meV, a spread of 58% of their mean.", "With an eighth of the points on the mesh for the Fermi surface, λ comes out within 1%, and the transition 0.2 K higher. The full mesh's density of states is within 3% of the converged one. The phonons' own mesh wasn't refined. The phonons were calculated directly at none of the wavevectors that would double the primitive cell, so an instability there could be missed.", "The remaining notes are on the crystal's structure and ground state.", "Another structure of this formula, one from the Materials Project in space group Pm-3m, lies 18 meV per atom below the crystal."]}, "run_times": {"this_property": ["r²SCAN single point, 2 runs (8 atoms): 6 s (72 k-points) and 18 s (800 k-points) on 4 vCPUs (Intel Xeon).", "r²SCAN relaxation (8 atoms, 400 k-points, 3 steps): 18 s on 4 vCPUs (Intel Xeon).", "r²SCAN DFPT electron–phonon coupling with its ground state, Boltzmann resistivity and Eliashberg equations (8 atoms, 243 k-points, 9-point q-mesh, 4,608-point fine k- and q-mesh): 23 min on 60 vCPUs (Intel Xeon).", "Together these used 23 vCPU-hours."]}}